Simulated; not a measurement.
{"formula": "Pd4Ag3Ga", "space_group": "I4/mmm", "property": "electric field gradients and quadrupole couplings", "method": {"name": "r²SCAN", "program": "our DFT code", "known_error": "In our tests on 74 crystals, 83 quadrupole couplings of various elements lay typically 10% from the measured ones, and within 25% four times in five, though small ones can be far off."}, "notes": ["The gradients are for atoms at rest. Vzz is the tensor's principal value of largest size. A coupling is the size of eQVzz/h, for the isotope's tabulated quadrupole moment Q (Stone, IAEA, INDC(NDS)-0833, 2021). A site's number counts its element's sites in the structure's order.", "The gradient at Pd is what is left of large parts that cancel. In our repeats of gradients over 0.3 × 10²¹ V/m² that passed our other checks, our DFT code's and VASP's sizes differed by over a quarter at 3 of 36 sites of Pd and 12 of 55 of Pt."], "caution": "Some of these results are doubtful; see the notes after them.", "values": {"sites": {"Pd": {"Vzz_1e21_V_per_m2": -3.81, "asymmetry": 0.08, "isotope": "105Pd", "quadrupole_coupling_size_MHz": 60.8, "highest_NQR_line_MHz": 18.2}, "Ag1": {"Vzz_1e21_V_per_m2": -1.9, "asymmetry": 0.0}, "Ag2": {"Vzz_1e21_V_per_m2": -0.35, "asymmetry": 0.0}, "Ga": {"Vzz_1e21_V_per_m2": -1.37, "asymmetry": 0.0, "Vzz_axis": "along c", "isotope": "69Ga", "quadrupole_coupling_size_MHz": 5.68, "highest_NQR_line_MHz": 2.84}}}, "structure": {"cell": {"a": 4.231, "c": 13.956}, "sites": [["Pd", "8g", 0, 0.5, 0.1172], ["Ag", "2a", 0, 0, 0], ["Ag", "4e", 0, 0, 0.2495], ["Ga", "2b", 0, 0, 0.5]], "relaxed_in": "r²SCAN", "starting_structure": "a calculated one from the Alexandria database"}, "ground_state": {"method": "r²SCAN", "program": "our DFT code", "energy_above_hull_meV_per_atom": 31, "magnetic_order": "none"}, "notes_on_the_results": {"notes": ["By Löwdin's projections, Ga's p orbital along the axis of Vzz holds 0.76 electrons, and the two across it 0.71 each on average. These counts move charge from anions to cations, so they compare only between sites with like neighbours, and to about 0.03 electron. In our tests an imbalance of under 0.2 electron followed the gradient poorly.", "At Pd, Ag1 and Ag2, a coarser mesh of k-points may change the gradient by up to a quarter, or by 0.04 × 10²¹ V/m² where it is small."]}, "run_times": {"this_property": ["Our DFT code, r²SCAN single point with electric field gradients (8 atoms, 3,200 k-points): 15 s on 16 vCPUs (AMD EPYC).", "Our DFT code, r²SCAN single point with electric field gradients (8 atoms, 1,728 k-points): 38 s on 4 vCPUs (AMD EPYC).", "Our DFT code, r²SCAN single point (8 atoms, 800 k-points): 19 s on 4 vCPUs (AMD EPYC).", "Together these used 7.8 vCPU-minutes."]}}